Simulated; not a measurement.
{"material": "amorphous InGaZnO₄", "defect": "Ga vacancy", "method": "These results are calculated by density functional theory, in the hybrid HSE06 unless a key names another functional. The film is modelled by 6 periodic cells, with no surface, which were chosen from 8 for a low energy and a wide gap. First the learned potential PET-MAD-S 1.6 quenched them from the melt at about 60 K/ps, with springs to keep hot anions from pairing. r²SCAN then aged each by keeping whichever of over 100 local disturbances lowered it, and r²SCAN+rVV10 relaxed it to zero stress. Plain r²SCAN then relaxed its atoms once more. Each site is a random Ga atom of a cell. The film only relaxes about the defect, and isn't melted or annealed with it. The search can move the defect by a bond or more, and to another place at each charge. Our plane-wave PAW DFT code relaxed each charge at fixed volume and spin, first in r²SCAN (500 eV) from distorted starts and from the neighbouring charges' structures, and then in HSE06 (450 eV) from the best of those, at the k-point (¼, ¼, ¼), with Γ too for the band edges. Spin–orbit coupling and zero-point motion are left out. Charged cells have Kumagai and Oba's correction, and vertical levels that of Gake et al., both in our own code, with the film's dielectric constants from perturbation theory in r²SCAN, at Γ in one to three of its cells.", "known_error": "In our tests, mostly on vacancies, H and main-group guests in oxides and nitrides, a site's thermodynamic level in HSE06 moved by 0.05 eV in VASP at the same structures (root mean square), by 0.2 in a cell four times as large, and by 0.2 with 60% more starts, which moved a mean of six sites by 0.1. Most hardly moved, and a few by 1 eV or more. Those starts moved HSE06's vertical levels by 0.4 eV, and formation energies in both HSE06 and r²SCAN by 0.2, apart from two sites in Si₃N₄. Where we compared them, HSE06's gaps of such cells lay from about 1.5 eV under measured ones (SiO₂ and AlN) to about 1 over (Nb₂O₅), so whether a level near an edge is in a real film's gap isn't settled.", "check_against_measurements": "In HSE06, eleven vertical levels in amorphous oxides were 0.9 eV from measured absorption, photoemission and detrapping energies (root mean square), which misses our bar of 0.6, though an absorption also has the attraction that these leave out. The error in a change was 1.2 eV, against 2.1 for predicting none. HSE06's thermodynamic levels in two silicate glasses failed against redox potentials in melts: under 80% of pairs were in order, and changes were worse than predicting none. A melt compensates each charge and these cells don't, and the errors follow the defect's charge, by about 1 eV for each unit.", "definitions": "A level is the Fermi level at which two relaxed charges are equal in energy, whatever barrier lies between them. A vertical level keeps the atoms of its first charge, and has no attraction between electron and hole. Each method's edges are its own highest filled and lowest empty levels of the same cell with nothing added. They can be tail states, and they and the film's own traps can lie on the miscoordinated atoms that a fast quench leaves. U is the level at which a charge gains an electron less that at which it loses one. It is given only at sites where every carrier is on or beside the defect, so its mean needn't be the difference of the mean levels. A carrier counts as spread if under about half of it lies in a sphere of 15 atoms' volume. So small a cell can't hold a shallow, hydrogen-like state. A state with no unpaired electron is spin-restricted. Each method has its own state of each charge, which is the lowest that it found, except that one with a spread carrier has to be 0.7 eV lower to count, and one with a carrier trapped elsewhere 0.5 eV. Charges that weren't tried can be lower, as the film itself can trap further carriers. A bond is any contact within 0.45 Å of the covalent radii's sum that no third atom bridges at over 80°. Formation energies have the Fermi level at the method's own valence edge, and exchange atoms with α-Ga. They leave out what the glass itself gained, where undoing the defect shows a gain.", "charges_tried": ["−1", "−2", "−3"], "sites": 6, "levels": [{"charges": "−1/−2", "above_valence_edge_in_hse06_ev": {"mean": 2.04, "standard_deviation": 0.16, "sites": 6}, "below_conduction_edge_in_hse06_ev": {"mean": 0.65, "standard_deviation": 0.15, "sites": 6}, "above_valence_edge_by_site_in_hse06_ev": [2.08, 2.19, 1.91, 2.27, 1.86, 1.94], "above_valence_edge_in_r2scan_ev": {"mean": 0.87, "standard_deviation": 0.17, "sites": 6}}, {"charges": "−2/−3", "above_valence_edge_in_hse06_ev": {"mean": 1.5, "standard_deviation": 0.2, "sites": 6}, "below_conduction_edge_in_hse06_ev": {"mean": 1.19, "standard_deviation": 0.24, "sites": 6}, "above_valence_edge_by_site_in_hse06_ev": [1.34, 1.31, 1.8, 1.58, 1.62, 1.36], "above_valence_edge_in_r2scan_ev": {"mean": 0.78, "standard_deviation": 0.19, "sites": 6}}, {"charges": "−1/−3", "above_valence_edge_in_hse06_ev": {"mean": 1.77, "standard_deviation": 0.1, "sites": 6}, "below_conduction_edge_in_hse06_ev": {"mean": 0.92, "standard_deviation": 0.14, "sites": 6}, "above_valence_edge_by_site_in_hse06_ev": [1.71, 1.75, 1.85, 1.93, 1.74, 1.65], "above_valence_edge_in_r2scan_ev": {"mean": 0.82, "standard_deviation": 0.13, "sites": 6}}], "vertical_levels": [{"from_charge": "−2", "to_charge": "−3", "above_valence_edge_in_hse06_ev": {"mean": 3.08, "standard_deviation": 0.26, "sites": 6}, "below_conduction_edge_in_hse06_ev": {"mean": -0.39, "standard_deviation": 0.31, "sites": 6}, "above_valence_edge_by_site_in_hse06_ev": [2.83, 2.8, 3.41, 3.04, 3.36, 3.05], "notes_on_hse06": ["At all 6 sites it lies within the conduction band."]}, {"from_charge": "−3", "to_charge": "−2", "above_valence_edge_in_hse06_ev": {"mean": 0.71, "standard_deviation": 0.01, "sites": 2}, "below_conduction_edge_in_hse06_ev": {"mean": 2.03, "standard_deviation": 0.06, "sites": 2}, "above_valence_edge_by_site_in_hse06_ev": [0.7, null, 0.71, null, null, null], "notes_on_hse06": ["At 4 of the 6 sites there is no value, as a carrier lay away from the defect, the orbital nearest the gap wasn't the defect's, the changed state wasn't found on it, or a calculation failed. The mean leaves such sites out."]}], "u_by_charge_in_hse06_ev": {"−2": {"mean": -0.54, "standard_deviation": 0.3, "sites": 6}}, "states_in_hse06": [{"charge": "−1", "sites_by_where_its_carriers_lie": {"on or beside the defect": 6}, "sites_where_it_is_the_lowest_of_the_charges_tried_somewhere_in_the_gap": 6, "sites_by_unpaired_electrons": {"0": 6}, "sites_with_a_new_bond_between_anions": {"O–O": 6}, "formation_energy_in_r2scan_ev": {"mean": 7.74, "standard_deviation": 0.44, "sites": 6}}, {"charge": "−2", "sites_by_where_its_carriers_lie": {"on or beside the defect": 6}, "sites_where_it_is_the_lowest_of_the_charges_tried_somewhere_in_the_gap": 0, "sites_by_unpaired_electrons": {"1": 6}, "sites_by_element_with_most_spin": {"O": 6}, "formation_energy_in_r2scan_ev": {"mean": 8.61, "standard_deviation": 0.56, "sites": 6}}, {"charge": "−3", "sites_where_it_is_the_lowest_of_the_charges_tried_somewhere_in_the_gap": 6, "sites_by_unpaired_electrons": {"0": 6}, "formation_energy_in_r2scan_ev": {"mean": 9.38, "standard_deviation": 0.58, "sites": 6}}], "film": {"cells": 6, "atoms_in_a_cell": {"Ga": 15, "In": 15, "O": 60, "Zn": 15}, "atoms_of_all_its_cells_by_number_of_bonds_in_r2scan": {"Ga": {"4": 48, "5": 37, "6": 5}, "In": {"5": 43, "6": 47}, "O": {"2": 1, "3": 147, "4": 210, "5": 2}, "Zn": {"3": 1, "4": 60, "5": 28, "6": 1}}, "density_in_r2scan_rvv10_g_per_cm3": 6.09, "static_dielectric_constant_in_r2scan": 12.78, "electronic_dielectric_constant_in_r2scan": 4.14, "gap_in_hse06_ev": 2.69, "gap_in_r2scan_ev": 1.5, "cells_found_to_trap_one_hole_stably_with_nothing_added_in_hse06": "6 of 6", "level_of_that_hole_above_valence_edge_in_hse06_ev": {"mean": 0.62, "standard_deviation": 0.11, "sites": 6}, "cells_found_to_trap_one_electron_stably_with_nothing_added_in_hse06": "0 of 6"}, "run_times": ["a batch of r²SCAN relaxations in our DFT code, 106 runs (104 to 105 atoms): 16 to 977 s each on 16 vCPUs (AMD EPYC, Intel Xeon).", "a batch of r²SCAN single points in our DFT code, 6 runs (105 atoms): 10 to 14 s each on 16 vCPUs (AMD EPYC).", "a batch of HSE06 relaxations in our DFT code, 46 runs (104 to 105 atoms): 92 to 1,800 s each on 16 vCPUs (AMD EPYC, Intel Xeon).", "a batch of HSE06 single points in our DFT code, 12 runs (104 to 105 atoms): 35 to 828 s each on 16 vCPUs (AMD EPYC)."]}